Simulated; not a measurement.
{"formula": "Fe13Pt3", "space_group": "Amm2", "property": "relaxed structure and formation energy", "method": {"name": "r²SCAN", "program": "dft", "known_error": "On magnetic metals in our tests, it missed measured formation enthalpies by 0.08 eV per atom and volumes by 2% on average. Its competing phases and elements may have used one too. Put on one zero, their energies agreed within 0.13 meV per atom in nine of ten, but about one magnetic run in fifty ended in another state."}, "notes": ["A learned potential took the relaxation's first steps, and DFT finished it. No distortion of lower symmetry was looked for, except any that an order of spins or orbitals brings, so the crystal may be unstable against one.", "The values with spin–orbit coupling rest on a further run, with no atom moved and the spins started along c. All the others leave it out.", "The hull is built from a list of measured and predicted phases of these elements, in the same method. Most of those were relaxed by a learned potential and then loosely by DFT, which in a few left the potential's cell as it was.", "In our tests the cohesive energies of 22 transition metals missed by 0.4 eV per atom on average, and a compound carries its elements' errors in proportion.", "The states at the Fermi level are averaged over about 0.1 eV.", "A label such as Fe1 counts that element's sites, in the structure's order.", "The formation energy is relative to ferromagnetic bcc Fe and fcc Pt.", "Our list of phases has no other structure of this formula, so none was compared.", "r²SCAN puts the magnetic metals Cr, Fe and Co too low in energy beside many of their compounds, so one that has been made can seem unstable, most of all where that element is among its competing phases. In our tests, the formation energies of CoSb, Co₂P, Zr₂Co, HfCo₂, FeGe, FeSi and Cr₃Si lay about 0.1 to 0.2 eV per atom above measured ones, but those of Pt's alloys with Cr or Fe (CrPt₃, FePt, FePt₃ and Fe₃Pt) lay about as far below.", "r²SCAN can give a metal moments that are too large, or that the real one lacks, and can choose the wrong order."], "values": {"formation_energy_eV_per_atom": -0.138, "energy_above_hull_meV_per_atom": 33, "cohesive_energy_eV_per_atom": 4.99, "band_gap_eV": 0.0, "states_at_fermi_level_per_eV_per_atom": 0.53, "unenhanced_sommerfeld_coefficient_mJ_per_K2_per_mol_of_atoms": 1.24, "density_g_per_cm3": 10.76, "volume_Å3_per_atom": 12.65, "magnetic_order": "ferromagnetic", "kind_of_order_is_decided_in_this_method": true, "net_moment_μB_per_formula_unit": 38.38, "formation_energy_with_spin_orbit_eV_per_atom": -0.137, "band_gap_with_spin_orbit_eV": 0.0, "states_at_fermi_level_with_spin_orbit_per_eV_per_atom": 0.54, "dimensions_of_bonding": 3, "is_polar": true, "nearest_neighbours_Å": {"Fe–Fe": 2.43, "Fe–Pt": 2.5}, "neighbours": {"Fe1 and Fe3": "10 Fe (6 at 2.43 to 2.53 and 4 at 2.84 to 2.90 Å) and 2 Pt at 2.54 to 2.58 Å", "Fe2": "8 Fe (2 at 2.52, 4 at 2.54 and 2 at 2.85 Å) and 4 Pt (2 at 2.63 and 2 at 2.90 Å)", "Fe4": "13 Fe (7 at 2.43 to 2.52 and 6 at 2.84 to 3.01 Å) and 1 Pt at 2.50 Å", "Fe5": "10 Fe at 2.45 to 2.90 Å and 2 Pt at 2.60 Å", "Fe6": "10 Fe at 2.52 to 3.05 Å and 4 Pt (2 at 2.59, 1 at 2.84 and 1 at 3.07 Å)", "Fe7": "11 Fe at 2.50 to 3.01 Å and 3 Pt (1 at 2.58, 1 at 2.90 and 1 at 3.00 Å)", "Pt1": "12 Fe at 2.50 to 3.07 Å and 2 Pt at 2.73 Å", "Pt2": "11 Fe at 2.54 to 3.00 Å and 3 Pt (1 at 2.73, 1 at 2.84 and 1 at 2.97 Å)"}, "lowest_mixture_of_other_formulas": [{"formula": "Fe5Pt", "space_group": "Cmmm", "share_of_atoms": 0.75, "formation_energy_eV_per_atom": -0.16, "structure_is_from": "Alexandria"}, {"formula": "Fe3Pt", "space_group": "Pm-3n", "share_of_atoms": 0.25, "formation_energy_eV_per_atom": -0.207, "structure_is_from": "Alexandria"}], "energy_above_that_mixture_meV_per_atom": 33}, "structure": {"cell": {"a": 5.805, "b": 8.323, "c": 8.376}, "sites": [["Fe", "2a", 0, 0, -0.0015], ["Fe", "2a", 0, 0, 0.4836], ["Fe", "2b", 0.5, 0, 0], ["Fe", "4c", 0.2446, 0, 0.2344], ["Fe", "4d", 0, 0.2391, 0.2406], ["Fe", "4e", 0.5, 0.2449, 0.2391], ["Fe", "8f", 0.2458, 0.2471, 0.9918], ["Pt", "2b", 0.5, 0, 0.4745], ["Pt", "4c", 0.2446, 0, 0.7477]], "relaxed_in": "r²SCAN", "before_relaxation": {"source": "a calculated one from the Alexandria database", "space_group": "Amm2", "cell": {"a": 5.807, "b": 8.336, "c": 8.403}, "sites": [["Fe", "2a", 0, 0, 0], ["Fe", "2a", 0, 0, 0.482], ["Fe", "2b", 0.5, 0, 0.0025], ["Fe", "4c", 0.2436, 0, 0.235], ["Fe", "4d", 0, 0.2377, 0.2404], ["Fe", "4e", 0.5, 0.2421, 0.2397], ["Fe", "8f", 0.2447, 0.2455, 0.9928], ["Pt", "2b", 0.5, 0, 0.4751], ["Pt", "4c", 0.2453, 0, 0.7493]]}}, "notes_on_the_results": {"notes": ["The Fe₃Pt in the mixture lies 52 meV per atom below a measured form, which is in space group Pm-3m (COD 1523353).", "The relaxed crystal is itself among the listed phases, one from Alexandria."]}, "run_times": {"relaxation_and_ground_state": ["The learned potential PET-OMat, first guess at the structure, which DFT may not use (16 atoms): 11 s on 4 vCPUs (AMD EPYC).", "r²SCAN single point, 5 runs (spin-polarised): from 3 s (16 atoms, 48 k-points) to 5 s (32 atoms, 120 k-points, light settings) on one H100 GPU, summing to 19 s.", "r²SCAN single point, 26 runs (light settings): from 42 s (16 atoms, 240 k-points, spin-polarised) to 6.5 min (32 atoms, 120 k-points, spin-polarised) on 4 vCPUs, summing to 56 min.", "r²SCAN single point, 20 runs (spin-polarised): from 13 s to 69 s (both of those: 16 atoms, 240 k-points, light settings) on 16 vCPUs, summing to 12 min.", "r²SCAN relaxation, 3 runs (16 atoms, spin-polarised): from 42 s to 50 s (both of those: 200 k-points, 6 steps) on 16 vCPUs (AMD EPYC), summing to 2.3 min.", "r²SCAN relaxation, 2 runs (16 atoms, spin-polarised): 7 s (432 k-points, 5 steps) and 13 s (200 k-points, 19 steps) on one H100 GPU.", "r²SCAN single point (16 atoms, 240 k-points, spin-polarised, light settings): 44 s on 16 vCPUs (AMD EPYC).", "r²SCAN single point with band energies (16 atoms, 432 k-points, bands at 188 k-points, spin-polarised): 73 s on 16 vCPUs (AMD EPYC).", "r²SCAN single point with density of states (16 atoms, 108 k-points, 864-point k-mesh for the density of states, spin-polarised): 43 s on 16 vCPUs (AMD EPYC).", "r²SCAN+SOC single point with density of states (16 atoms, 108 k-points, 864-point k-mesh for the density of states): 12 min on 16 vCPUs (AMD EPYC).", "Together these used 11 vCPU-hours and 40 s of an H100."]}}